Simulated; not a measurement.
{"formula": "Mn2FeGeN", "space_group": "P4/mmm", "property": "magnetic ground state among collinear orders", "method": {"name": "r²SCAN", "program": "dft", "known_error": "On metals of V to Ni other than oxides and halides in our tests, it told rightly whether a magnet has a net moment or is an antiferromagnet in 82 of 96, made strong magnets' net moments 14% too large on average, and gave moments to 13 of 22 that have no magnetic order. Its competing phases and elements may have used any of our builds. Put on one zero, their energies agreed within 0.13 meV per atom in nine of ten, but about one magnetic run in fifty ended in another state."}, "notes": ["The moments are spins alone, and a site's is that within a sphere whose radius is about 0.4 of its atom's shortest bond.", "Moments that are too large can reverse the polarisation's sign, as they do in iron.", "In our tests r²SCAN made most magnetic metals' net moments too large, a few by over half. A weak moment can be several times too large, and even a large one may not be real.", "r²SCAN's large moments on Mn made several metals' volumes over 5% too large in our tests."], "caution": "Some of these results are doubtful; see the notes after them.", "structure": {"cell": {"a": 4.016, "c": 3.788}, "sites": [["Mn", "2e", 0, 0.5, 0.5], ["Fe", "1a", 0, 0, 0], ["Ge", "1c", 0.5, 0.5, 0], ["N", "1b", 0, 0, 0.5]], "relaxed_in": "r²SCAN", "starting_structure": "a calculated one, made by putting other elements into a structure from the Materials Project or the Crystallography Open Database and relaxing it with the learned potential PET-OMat"}, "values": {"magnetic_order": "ferrimagnetic", "kind_of_order_is_decided_in_this_method": true, "net_moment_μB_per_formula_unit": 2.68, "magnetisation_T": 0.51, "site_moments_μB": {"Mn": [3.11, -3.11], "Fe": 2.4, "N": 0.03}, "spin_polarisation_at_fermi_level_percent": -6, "list_of_orders": [{"order": "the ground state's order (spins opposed in half of the Fe–Mn pairs at 2.76 Å, all of the Mn–Mn pairs at 2.86 Å, none of the Fe–Fe pairs at 3.77 Å and none of the bridged Mn–Mn pairs at 4.04 Å)", "energy_meV_per_magnetic_atom": -140}, {"order": "spins opposed in half of the Fe–Mn pairs at 2.76 Å, all of the Mn–Mn pairs at 2.86 Å, all of the Fe–Fe pairs at 3.77 Å and none of the bridged Mn–Mn pairs at 4.04 Å", "energy_meV_per_magnetic_atom": -132}, {"order": "spins opposed in 3/4 of the Fe–Mn pairs at 2.76 Å, half of the Mn–Mn pairs at 2.86 Å, none of the Fe–Fe pairs at 3.77 Å and half of the bridged Mn–Mn pairs at 4.04 Å", "energy_meV_per_magnetic_atom": -90}, {"order": "spins opposed in half of the Fe–Mn pairs at 2.76 Å, half of the Mn–Mn pairs at 2.86 Å, all of the Fe–Fe pairs at 3.77 Å and all of the bridged Mn–Mn pairs at 4.04 Å", "energy_meV_per_magnetic_atom": -83}, {"order": "Fe opposed to Mn (spins opposed in all of the Fe–Mn pairs at 2.76 Å, none of the Mn–Mn pairs at 2.86 Å, none of the Fe–Fe pairs at 3.77 Å and none of the bridged Mn–Mn pairs at 4.04 Å)", "energy_meV_per_magnetic_atom": -16.5}, {"order": "parallel spins", "energy_meV_per_magnetic_atom": 0}]}, "ground_state": {"method": "r²SCAN", "program": "dft", "energy_above_hull_meV_per_atom": 90}, "notes_on_the_results": {"notes": ["By their coarse meshes of k-points, the list's energies can be several meV off.", "The polarisation is averaged over about 0.1 eV, and is negative since it favours the minority spin.", "The crystal's relaxation moved far from the starting structure.", "The crystal's relaxation began in space group I4/mcm with 10 atoms in the primitive cell, and ended within 0.03 Å of the higher symmetry of space group P4/mmm.", "Spins are opposed in half of the Fe–Mn pairs at 2.76 Å and in all of the Mn–Mn pairs at 2.84 Å. The pairs that N bridges at over 140° are Fe–N–Fe at 3.79 Å (180°), all parallel; and Mn–N–Mn at 4.02 Å (180°), all parallel.", "This is the lowest state found from 28 collinear starts. The list's distances and energies, per Mn or Fe atom, are from rougher runs with fewer k-points, on the structure relaxed from parallel spins. With the two compared states relaxed and with the full k-points, this state lies 142 meV per Mn or Fe atom below parallel spins. The list leaves out further states, from −89 up.", "In its magnetic order, a distortion strains the crystal by up to 0.5%, which is averaged out in the structure that is given."]}}